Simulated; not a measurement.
{"formula": "C4H4O4", "space_group": "P2_1/c", "property": "refractive index and optical absorption", "method": {"name": "r²SCAN+rVV10 by independent particles, moved to HSE06's gap, without excitons, local fields, phonons or spin–orbit coupling", "program": "dft", "known_error": "In our tests on three crystals of molecules or rare-gas atoms the refractive index was 6 to 9% too high, partly because their relaxed cells are denser than the measured ones."}, "notes": ["Local fields, which are strong in a molecule or a molecular ion, would lower the index most along its bonds, and can halve the birefringence, though they hardly changed a carbonate's.", "The onsets rest on HSE06's gap, which is too narrow in such crystals, and leave out excitons, which lower a real edge and so take back much of that error, or reverse it. In our two tests, that gap lay 0.3 and 0.4 eV above the measured edge of absorption.", "Coordinates of k are in the reciprocal axes of the conventional cell.", "The remaining notes are on the crystal's structure and ground state.", "In a crystal of molecules, the gap in r²SCAN+rVV10 was typically 35 to 45% narrower than by G₀W₀ in our tests."], "structure": {"cell": {"a": 6.86, "b": 10.004, "c": 7.008, "beta": 115.71}, "sites": [["C", "4e", 0.0283, 0.1508, 0.2777], ["C", "4e", 0.1922, 0.0663, 0.4413], ["C", "4e", 0.3677, 0.1053, 0.6137], ["C", "4e", 0.452, 0.2406, 0.6939], ["H", "4e", 0.1648, 0.5404, 0.9143], ["H", "4e", 0.2287, 0.6443, 0.4813], ["H", "4e", 0.2139, 0.1746, 0.9588], ["H", "4e", 0.4686, 0.0267, 0.7155], ["O", "4e", 0.0311, 0.2255, 0.7764], ["O", "4e", 0.1228, 0.5818, 0.3712], ["O", "4e", 0.3515, 0.1518, 0.0945], ["O", "4e", 0.3804, 0.7525, 0.6406]], "relaxed_in": "r²SCAN+rVV10", "starting_structure": "a measured one from the Crystallography Open Database"}, "values": {"refractive_index_at_long_wavelengths": 1.7, "electronic_permittivity": 2.88, "refractive_index_at_589_nm": 1.73, "refractive_index_at_589_nm_by_polarisation": {"at 32° from c": 1.45, "along b": 1.71, "at 57° from a": 2.0}, "birefringence_at_long_wavelengths": 0.496, "birefringence_at_589_nm": 0.552, "abbe_number": 26, "onset_of_direct_absorption_at_1_per_μm_eV": 4.68, "onset_above_band_gap_eV": 0.23, "onset_of_direct_absorption_at_10_per_μm_eV": 4.78, "direct_absorption_at_589_nm_per_μm": 0, "efficiency_of_an_ideal_solar_cell_0.5_μm_thick_by_direct_absorption_percent": 0.0}, "ground_state": {"method": "r²SCAN+rVV10", "program": "dft", "energy_above_hull_meV_per_atom": 174, "magnetic_order": "none"}, "notes_on_the_results": {"notes": ["Every transition is moved up by 1.13 eV, which makes the least direct gap 4.52 eV, as in HSE06. The band gap in HSE06 is 4.45 eV, and without phonons nothing is absorbed between the two.", "The transition across r²SCAN+rVV10's least direct gap, at a point near k = (0.25, 0, −0.22), is forbidden or nearly so: its Kane energy 2|p|²/m is under 0.01 eV. The first transition at that point whose mean Kane energy is 1 eV or more lies 1.03 eV higher.", "Some polarisation reaches 1 per μm at 4.67 eV, and at 4.78 eV all of them do, a spread of 0.11 eV. The first polarisation lies at 57° from c and the last at 22° from c, 79° apart.", "Up to 12 eV, the mean ε₂, smoothed by 0.1 eV, has 5 peaks, of which the lowest in energy and the most prominent are 3.0 at 5.0 eV, 3.4 at 5.7 eV, 2.4 at 8.9 eV and 1.6 at 11.1 eV.", "The remaining notes are on the crystal's structure and ground state.", "Its volume ends 8% smaller and its cell's c ends 7% shorter than in the measured structure from which it began. The calculation leaves out thermal and zero-point expansion."]}, "run_times": {"this_property": ["HSE06 single point with band energies (48 atoms, 20 k-points, bands at 7 k-points): 25 s on 16 vCPUs (Intel Xeon).", "r²SCAN+rVV10 single point with independent-particle optics (48 atoms, 48 k-points, 198 bands, k·p interpolation between the k-points): 51 s on 16 vCPUs (Intel Xeon).", "r²SCAN+rVV10 single point with independent-particle optics (48 atoms, 48 k-points, 1 k-point for the optics, 66 empty bands): 27 s on 16 vCPUs (Intel Xeon).", "Together these used 27 vCPU-minutes."]}}